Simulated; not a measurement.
{"formula": "CuSbOS", "space_group": "P4/nmm", "property": "effective masses", "method": {"name": "r²SCAN without spin–orbit coupling or phonons, as the bare bands' conductivity masses, averaged over each edge's carriers at 300 K", "program": "The DFT code and BoltzTraP2 26.3.1"}, "notes": ["A carrier's mass is the harmonic mean over directions.", "The distance to the next band is the least at one k-point, among the states within 0.1 eV of the edge.", "Spin–orbit coupling on its heavy atoms can change the masses markedly.", "Coordinates of k are in the reciprocal axes of the conventional cell.", "The remaining notes are on the crystal's structure and ground state.", "r²SCAN puts Cu's and Ag's filled d levels too high, so such a compound's gap is typically 0.6 to 1.1 eV too narrow, and can close."], "caution": "Some of these results are doubtful; see the notes after them.", "values": {"electron_mass_mₑ": 0.31, "electron_masses_by_direction_mₑ": {"in the ab plane": 0.25, "along c": 0.54}, "electron_density_of_states_mass_mₑ": 0.32, "effective_density_of_conduction_states_at_300_K_per_cm3": 4.5e+18, "conduction_bottom_at": "Z", "distance_to_the_next_conduction_band_eV": 0.12, "hole_mass_mₑ": 0.59, "hole_masses_by_direction_mₑ": {"in the ab plane": 0.44, "along c": 2.0}, "hole_density_of_states_mass_mₑ": 2.3, "effective_density_of_valence_states_at_300_K_per_cm3": 8.8e+19, "valence_top_at": "near k = (0.18, 0.18, 0)", "distance_to_the_next_valence_band_eV": 0.69}, "structure": {"origin_choice": 2, "cell": {"a": 3.757, "c": 8.593}, "sites": [["Cu", "2a", 0.75, 0.25, 0], ["Sb", "2c", 0.25, 0.25, 0.3569], ["O", "2b", 0.75, 0.25, 0.5], ["S", "2c", 0.25, 0.25, 0.8286]], "relaxed_in": "r²SCAN", "starting_structure": "a calculated one from the Open Quantum Materials Database"}, "ground_state": {"method": "r²SCAN", "program": "dft", "energy_above_hull_meV_per_atom": 116, "magnetic_order": "none"}, "notes_on_the_results": {"notes": ["The gap of these bands, 0.48 eV, is well under HSE06's with spin–orbit coupling, 1.00, so a light band's mass is probably too light."], "on_the_method": {"known_error": "These bands' gap is far from HSE06's, which our tests don't cover, and a light band's mass can then be off by a factor of two or more."}}, "run_times": {"this_property": ["r²SCAN single point with band energies, 2 runs (8 atoms, 192 k-points): 7 s (bands at 1 k-point) and 10 s (bands at 56 k-points) on 4 vCPUs (AMD EPYC).", "r²SCAN single point with band energies, 5 runs (8 atoms, 192 k-points): from 7 s (bands at 249 k-points) to 8 s (bands at 320 k-points) on 16 vCPUs (AMD EPYC), summing to 39 s.", "BoltzTraP2, band interpolation and Boltzmann transport (8 atoms, 4 bands, 785 irreducible k-points): 28 s on 4 vCPUs (AMD EPYC).", "Together these used 13 vCPU-minutes."]}}